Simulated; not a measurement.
{"formula": "Pd3BBi", "space_group": "Pm-3m", "property": "relaxed structure and formation energy", "method": {"name": "r²SCAN", "program": "dft", "known_error": "On compounds other than oxides and halides in our tests, it missed measured formation enthalpies by 0.06 eV per atom and volumes by 1.6% on average. Its competing phases and elements may have used any of our builds. Put on one zero, their energies agreed within 0.13 meV per atom in nine of ten, but about one magnetic run in fifty ended in another state."}, "notes": ["A learned potential took the relaxation's first steps, and DFT finished it. No distortion of lower symmetry was looked for, except any that an order of spins or orbitals brings, so the crystal may be unstable against one.", "The values with spin–orbit coupling rest on a further run, with no atom moved. All the others leave it out. In our tests on four compounds of Pb, formation energies lay 0.12 eV per atom below measured enthalpies on average without the coupling, and 0.03 below with it.", "The hull is built from a list of measured and predicted phases of these elements, in the same method. Most of those were relaxed by a learned potential and then loosely by DFT, which in a few left the potential's cell as it was.", "In our tests the cohesive energies of 22 transition metals missed by 0.4 eV per atom on average, and a compound carries its elements' errors in proportion.", "Without spin–orbit coupling, which lowers free atoms of Tl, Pb, Bi and Po, the cohesive energy is too high.", "The states at the Fermi level are averaged over about 0.1 eV.", "Our list of phases has no other structure of this formula, so none was compared."], "values": {"formation_energy_eV_per_atom": -0.158, "energy_above_hull_meV_per_atom": 128, "cohesive_energy_eV_per_atom": 4.31, "band_gap_eV": 0.0, "states_at_fermi_level_per_eV_per_atom": 0.46, "unenhanced_sommerfeld_coefficient_mJ_per_K2_per_mol_of_atoms": 1.08, "density_g_per_cm3": 11.21, "volume_Å3_per_atom": 15.96, "magnetic_order": "none", "formation_energy_with_spin_orbit_eV_per_atom": -0.113, "band_gap_with_spin_orbit_eV": 0.0, "states_at_fermi_level_with_spin_orbit_per_eV_per_atom": 0.5, "dimensions_of_bonding": 3, "is_polar": false, "nearest_neighbours_Å": {"Pd–B": 2.15, "Pd–Bi": 3.04}, "neighbours": {"Pd": "2 B at 2.15 Å (180° apart), 8 Pd at 3.04 Å and 4 Bi at 3.04 Å", "B": "6 Pd at 2.15 Å [BPd₆ octahedron]", "Bi": "12 Pd at 3.04 Å [cuboctahedron]"}, "lowest_mixture_of_other_formulas": [{"formula": "Pd2B", "space_group": "Pnnm", "share_of_atoms": 0.6, "formation_energy_eV_per_atom": -0.277, "structure_is_from": "the Materials Project"}, {"formula": "PdBi", "space_group": "P6_3/mmc", "share_of_atoms": 0.4, "formation_energy_eV_per_atom": -0.298, "structure_is_from": "the Materials Project"}], "energy_above_that_mixture_meV_per_atom": 128}, "structure": {"cell": {"a": 4.306}, "sites": [["Pd", "3c", 0, 0.5, 0.5], ["B", "1b", 0.5, 0.5, 0.5], ["Bi", "1a", 0, 0, 0]], "relaxed_in": "r²SCAN", "before_relaxation": {"source": "a calculated one from the Alexandria database", "space_group": "Pm-3m", "cell": {"a": 4.339}, "sites": [["Pd", "3c", 0, 0.5, 0.5], ["B", "1b", 0.5, 0.5, 0.5], ["Bi", "1a", 0, 0, 0]]}}, "notes_on_the_results": {"notes": ["The formation energy is relative to fcc Pd (ferromagnetic in r²SCAN, unlike the real metal; the moments lower that metal by about 10 meV per Pd atom), α-rhombohedral B and rhombohedral Bi.", "No lower state came from starting with parallel spins."]}, "run_times": {"relaxation_and_ground_state": ["The learned potential PET-MAD, first guess at the structure, which DFT may not use (5 atoms): 16 s on 4 vCPUs (AMD EPYC).", "r²SCAN single point, 5 runs (5 atoms): from 5 s (500 k-points, light settings) to 8 s (1,024 k-points) on 4 vCPUs, summing to 30 s.", "r²SCAN relaxation (5 atoms, 500 k-points, 5 steps): 11 s on 4 vCPUs (Intel Xeon).", "r²SCAN single point with band energies (5 atoms, 9×9×9 k-mesh, bands at 118 k-points): 7 s on 4 vCPUs (AMD EPYC).", "r²SCAN single point with density of states (5 atoms, 256 k-points, 2,048-point k-mesh for the density of states): 8 s on 4 vCPUs (AMD EPYC).", "r²SCAN+SOC single point with density of states (5 atoms, 256 k-points, 2,048-point k-mesh for the density of states): 13 s on 16 vCPUs (Intel Xeon).", "Together these used 8.3 vCPU-minutes."]}}